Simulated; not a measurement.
{"formula": "Sr(OH)I", "space_group": "C2/m", "property": "electric field gradients and quadrupole couplings", "method": {"name": "r²SCAN", "program": "dft", "known_error": "In our tests on 74 crystals, 83 quadrupole couplings of various elements lay typically 10% from the measured ones, and within 25% four times in five, though small ones can be far off."}, "notes": ["The gradients are for atoms at rest. Vzz is the tensor's principal value of largest size. A coupling is the size of eQVzz/h, for the isotope's tabulated quadrupole moment Q (Stone, IAEA, INDC(NDS)-0833, 2021).", "Spin–orbit coupling is left out, which can move the gradients at and beside I. In our tests it moved some heavy elements' by next to nothing, and Bi's in Bi₂Se₃ by over half.", "Our tests had no ²H. Where water or a CH₃, NH₃ or NH₄ group turns, a measured coupling is an average, and can be far smaller.", "The remaining notes are on the crystal's structure and ground state.", "The gap in r²SCAN is typically 20 to 30% too narrow, by our tests.", "With spin–orbit coupling a gap in r²SCAN is usually too narrow, so it needn't be nearer the real one than the gap without."], "caution": "Some of these results are doubtful; see the notes after them.", "values": {"sites": {"Sr": {"Vzz_1e21_V_per_m2": 7.48, "asymmetry": 0.72, "isotope": "87Sr", "quadrupole_coupling_size_MHz": 55.2, "highest_NQR_line_MHz": 8.8}, "O": {"Vzz_1e21_V_per_m2": 13.0, "asymmetry": 0.02, "isotope": "17O", "quadrupole_coupling_size_MHz": 8.02, "highest_NQR_line_MHz": 2.4}, "H": {"Vzz_1e21_V_per_m2": 4.47, "asymmetry": 0.01, "isotope": "2H", "quadrupole_coupling_size_MHz": 0.309, "highest_NQR_line_MHz": 0.232}, "I": {"Vzz_1e21_V_per_m2": 4.65, "asymmetry": 0.82, "Vzz_axis": "along a", "isotope": "127I", "quadrupole_coupling_size_MHz": 77.4, "highest_NQR_line_MHz": 21.1}}}, "structure": {"cell": {"a": 12.159, "b": 4.409, "c": 7.538, "beta": 108.22}, "sites": [["Sr", "4i", 0.2014, 0, 0.2819], ["O", "4i", 0.3396, 0, 0.6027], ["H", "4i", 0.4206, 0, 0.6127], ["I", "4i", 0.1007, 0, 0.8052]], "relaxed_in": "r²SCAN", "starting_structure": "a calculated one from the Open Quantum Materials Database"}, "ground_state": {"method": "r²SCAN", "program": "dft", "energy_above_hull_meV_per_atom": 0, "magnetic_order": "none"}, "notes_on_the_results": {"notes": ["By Löwdin's projections, I's p orbital along the axis of Vzz holds 1.78 electrons, and the two across it 1.82 each on average. These counts move charge from anions to cations, so they compare only between sites with like neighbours, and to about 0.03 electron. In our tests an imbalance of under 0.2 electron followed the gradient poorly.", "Where the asymmetry is near 1, Vzz's sign and axis say little."]}, "run_times": {"this_property": ["r²SCAN single point with electric field gradients (8 atoms, 225 k-points): 11 s on 4 vCPUs (Intel Xeon).", "r²SCAN single point (8 atoms, 225 k-points): 16 s on 4 vCPUs (Intel Xeon).", "Together these used 1.8 vCPU-minutes."]}}